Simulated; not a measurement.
{"formula": "Ti6TaSn3", "space_group": "P2_1/m", "property": "magnetic ground state among collinear orders", "method": {"name": "r²SCAN", "program": "dft", "known_error": "On metals with no moment on V to Ni or in an f shell in our tests, it told rightly whether a magnet has a net moment or is an antiferromagnet in 4 of 7, gave moments to 7 of 18 that have no magnetic order, and made weak magnets' moments several times too large. Its competing phases and elements may have used any of our builds. Put on one zero, their energies agreed within 0.13 meV per atom in nine of ten, but about one magnetic run in fifty ended in another state."}, "notes": ["The moments are spins alone, and a site's is that within a sphere whose radius is about 0.4 of its atom's shortest bond.", "A label such as Ti1 counts that element's sites, in the structure's order.", "The values with spin–orbit coupling rest on a further run, with no atom moved and the spins started along c. All the others leave it out.", "r²SCAN can give a metal moments that are too large, or that the real one lacks, and can choose the wrong order."], "caution": "Some of these results are doubtful; see the notes after them.", "structure": {"cell": {"a": 7.922, "b": 4.83, "c": 10.228, "beta": 110.42}, "sites": [["Ti", "2e", 0.0335, 0.25, 0.4181], ["Ti", "2e", 0.257, 0.25, 0.0139], ["Ti", "2e", 0.3393, 0.25, 0.3054], ["Ti", "2e", 0.4381, 0.25, 0.6154], ["Ti", "2e", 0.6315, 0.25, 0.2015], ["Ti", "2e", 0.8483, 0.25, 0.8149], ["Ta", "2e", 0.5514, 0.25, 0.9053], ["Sn", "2e", 0.1585, 0.25, 0.7209], ["Sn", "2e", 0.7239, 0.25, 0.5178], ["Sn", "2e", 0.9476, 0.25, 0.1135]], "relaxed_in": "r²SCAN", "starting_structure": "a calculated one from the Alexandria database"}, "values": {"magnetic_order": "ferrimagnetic", "kind_of_order_is_decided_in_this_method": true, "net_moment_μB_per_formula_unit": 0.56, "magnetisation_T": 0.036, "site_moments_μB": {"Ti1": -0.83, "Ti2": 0.16, "Ti3": 0.88, "Ti4": 0.37, "Ti6": -0.05, "Ta": -0.07}, "spin_polarisation_at_fermi_level_percent": -14, "with_spin_orbit": {"sizes_of_spin_moments_μB": {"Ti": {"from": 0.01, "to": 0.88}}, "net_spin_moment_μB_per_formula_unit": 0.58}, "without_it_on_the_same_k_points": {"sizes_of_spin_moments_μB": {"Ti": {"from": 0.02, "to": 0.87}}, "net_spin_moment_μB_per_formula_unit": 0.57}, "list_of_orders": [{"order": "spins opposed in all of the Ti3–Ti5 pairs at 2.86 Å, all of the Ti3–Ti6 pairs at 2.87 Å, none of the Ti3–Ti4 pairs at 2.92 Å, none of the Ti1–Ti3 pairs at 3.00 Å, none of the Ti1–Ti4 pairs at 3.13 Å and none of the Ti1–Ti2 pairs at 4.86 Å", "energy_meV_per_magnetic_atom": 0}, {"order": "spins opposed in none of the Ti3–Ti4 pairs at 2.92 Å, all of the Ti1–Ti3 pairs at 3.00 Å and all of the Ti1–Ti4 pairs at 3.13 Å (0.3 to 0.9 μB on only half of the Ti)", "energy_meV_per_magnetic_atom": 7.8}, {"order": "spins opposed in none of the Ti3–Ti6 pairs at 2.87 Å, all of the Ti3–Ti4 pairs at 2.92 Å, all of the Ti1–Ti3 pairs at 3.00 Å and all of the Ti1–Ti4 pairs at 3.13 Å", "energy_meV_per_magnetic_atom": 13.0}]}, "ground_state": {"method": "r²SCAN", "program": "dft", "energy_above_hull_meV_per_atom": 69}, "notes_on_the_results": {"notes": ["By their coarse meshes of k-points, the list's energies can be several meV off.", "The polarisation is averaged over about 0.1 eV, and is negative since it favours the minority spin.", "Spins are opposed in all of the Ti1–Ti3 pairs at 3.02 Å and in none of the Ti1–Ti1 pairs at 3.09 Å.", "This is the lowest state found from 69 collinear starts. The list's distances and energies, per magnetic atom, are from rougher runs with fewer k-points, on the structure relaxed from parallel spins. The order that ends lowest has none of Ti3–Ti4 at 2.92 Å, all of Ti1–Ti3 at 3.00 Å, all of Ti1–Ti4 at 3.13 Å and all of Ti1–Ti2 at 4.86 Å opposed. Some spins of a parallel start turned over by themselves, so there is no relaxed parallel state to compare with. The list leaves out further states, from +13.2 up. The atoms that count as magnetic here are 1/3 of the Ti."]}}